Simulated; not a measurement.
{"series": "Core levels after adsorption of CoCp(CO)2 on the close-packed faces of bare metals", "what_changes": "the metal", "about": "These values are gathered from the members' own records, and the series may have further members that aren't given here. A pair of members is compared in the methods that have both. The methods disagree on it if two put it in opposite orders, each by more than any stated margin, and it's otherwise too close to tell if one is within that margin. Signs are counted likewise. A percentage is null where the mean size is within the margin. Agreement between methods doesn't show that they're right.", "quantities": [{"quantity": "Co 2p3/2 binding energy from the Fermi level, in eV", "methods_and_checks": ["Plane-wave PAW DFT in VASP 6.6.1, as the difference of total energies with and without a core hole, corrected on a surface for the hole's periodic images. Each functional takes the same structure, which r²SCAN+rVV10 in our DFT code relaxed, mostly from a learned potential's proposal. Each element's binding energies are tied to one measured line, so the functionals' agreement on their size shows little, and it's their changes between members that test them. The runs have a frozen core, and on our test molecules r²SCAN's 2p shifts of Al, Si, P and S were on average 6 to 7% larger than all-electron PySCF's, by up to 0.6 eV, and some metals' were off by as large a share or more. A small shift whose initial- and final-state parts nearly cancel can be off by a larger one. A member with unlike atoms of an element gives the sort that its note names. Unless the quantity names an element, that atom can be of another element from one member to the next, as the one that binds comes first. Outside metals each face has its own zero, its vacuum level, so a change of binding energy between faces includes that of their potentials, and spectra wouldn't show it as it stands. Members can differ in their site and coverage, and their own records have the known errors."], "members": [{"member": "bare Al(111)", "note": "2p3/2 of Co in CoCp(CO)2, bonded to 4 C, and to 3 Al of the surface; its own record has a doubt; its sort is unchecked against measurements", "r²SCAN": 779.36, "RPBE": 779.36, "PBEsol": 779.37}, {"member": "bare Co(0001)", "note": "2p3/2 of Co in CoCp(CO)2, bonded to 7 C, and to 2 Co of the surface; its sort is unchecked against measurements", "r²SCAN": 779.1, "RPBE": 779.11, "PBEsol": 779.14}, {"member": "bare Cu(111)", "note": "2p3/2 of Co in CoCp(CO)2, bonded to 7 C, and to Cu of the surface; its sort is unchecked against measurements", "r²SCAN": 779.09, "RPBE": 779.12, "PBEsol": 779.17}, {"member": "bare Mo(110)", "note": "2p3/2 of Co in CoCp(CO)2, bonded to 7 C, and to 3 Mo of the surface; its sort is unchecked against measurements", "r²SCAN": 779.18, "RPBE": 779.21, "PBEsol": 779.24}, {"member": "bare Ru(0001)", "note": "2p3/2 of Co in CoCp(CO)2, bonded to 7 C, and to 2 Ru of the surface; its sort is unchecked against measurements", "r²SCAN": 779.07, "RPBE": 779.09, "PBEsol": 779.11}, {"member": "bare Rh(111)", "note": "2p3/2 of Co in CoCp(CO)2, bonded to 7 C, and to Rh of the surface; its sort is unchecked against measurements", "r²SCAN": 778.73, "RPBE": 778.77, "PBEsol": 778.81}, {"member": "bare W(110)", "note": "2p3/2 of Co in CoCp(CO)2, bonded to 7 C, and to W of the surface; its sort is unchecked against measurements", "r²SCAN": 779.26, "RPBE": 779.27, "PBEsol": 779.3}, {"member": "bare Ir(111)", "note": "2p3/2 of Co in CoCp(CO)2, bonded to 7 C, and to 2 Ir of the surface; its own record has a doubt; its sort is unchecked against measurements", "r²SCAN": 778.85, "RPBE": 778.87, "PBEsol": 778.9}], "agreement": {"margin": 0.1, "all methods": {"on_each_member's_sign": {"agree": 8, "disagree": 0}, "on_each_pair's_order": {"agree": 20, "disagree": 0, "too_close_to_tell": 8}}, "RPBE against r²SCAN": {"on_each_member's_sign": {"agree": 8, "disagree": 0}, "on_each_pair's_order": {"agree": 20, "disagree": 0, "too_close_to_tell": 8}, "mean_difference": 0.02, "mean_absolute_difference_as_percent_of_the_mean_size": 0.0, "mean_absolute_difference_in_changes_between_members_as_percent_of_their_mean_size": 6.5}, "PBEsol against r²SCAN": {"on_each_member's_sign": {"agree": 8, "disagree": 0}, "on_each_pair's_order": {"agree": 20, "disagree": 0, "too_close_to_tell": 8}, "mean_difference": 0.05, "mean_absolute_difference_as_percent_of_the_mean_size": 0.0, "mean_absolute_difference_in_changes_between_members_as_percent_of_their_mean_size": 11.2}}}, {"quantity": "shift from free CoCp(CO)2's Co bonded to 7 C, in eV", "methods_and_checks": ["Plane-wave PAW DFT in VASP 6.6.1, as the difference of total energies with and without a core hole, corrected on a surface for the hole's periodic images. Each functional takes the same structure, which r²SCAN+rVV10 in our DFT code relaxed, mostly from a learned potential's proposal. Each element's binding energies are tied to one measured line, so the functionals' agreement on their size shows little, and it's their changes between members that test them. The runs have a frozen core, and on our test molecules r²SCAN's 2p shifts of Al, Si, P and S were on average 6 to 7% larger than all-electron PySCF's, by up to 0.6 eV, and some metals' were off by as large a share or more. A small shift whose initial- and final-state parts nearly cancel can be off by a larger one. A member with unlike atoms of an element gives the sort that its note names. Unless the quantity names an element, that atom can be of another element from one member to the next, as the one that binds comes first. Outside metals each face has its own zero, its vacuum level, so a change of binding energy between faces includes that of their potentials, and spectra wouldn't show it as it stands. Members can differ in their site and coverage, and their own records have the known errors."], "members": [{"member": "bare Al(111)", "note": "2p3/2 of Co in CoCp(CO)2, bonded to 4 C, and to 3 Al of the surface; counted from free CoCp(CO)2's Co bonded to 7 C; its own record has a doubt; its sort is unchecked against measurements", "r²SCAN": -3.04, "RPBE": -3.0, "PBEsol": -2.97}, {"member": "bare Co(0001)", "note": "2p3/2 of Co in CoCp(CO)2, bonded to 7 C, and to 2 Co of the surface; counted from free CoCp(CO)2's Co bonded to 7 C; its sort is unchecked against measurements", "r²SCAN": -2.36, "RPBE": -2.44, "PBEsol": -2.19}, {"member": "bare Cu(111)", "note": "2p3/2 of Co in CoCp(CO)2, bonded to 7 C, and to Cu of the surface; counted from free CoCp(CO)2's Co bonded to 7 C; its sort is unchecked against measurements", "r²SCAN": -2.53, "RPBE": -2.6, "PBEsol": -2.34}, {"member": "bare Mo(110)", "note": "2p3/2 of Co in CoCp(CO)2, bonded to 7 C, and to 3 Mo of the surface; counted from free CoCp(CO)2's Co bonded to 7 C; its sort is unchecked against measurements", "r²SCAN": -2.66, "RPBE": -2.68, "PBEsol": -2.45}, {"member": "bare Ru(0001)", "note": "2p3/2 of Co in CoCp(CO)2, bonded to 7 C, and to 2 Ru of the surface; counted from free CoCp(CO)2's Co bonded to 7 C; its sort is unchecked against measurements", "r²SCAN": -2.36, "RPBE": -2.38, "PBEsol": -2.14}, {"member": "bare Rh(111)", "note": "2p3/2 of Co in CoCp(CO)2, bonded to 7 C, and to Rh of the surface; counted from free CoCp(CO)2's Co bonded to 7 C; its sort is unchecked against measurements", "r²SCAN": -2.61, "RPBE": -2.59, "PBEsol": -2.33}, {"member": "bare W(110)", "note": "2p3/2 of Co in CoCp(CO)2, bonded to 7 C, and to W of the surface; counted from free CoCp(CO)2's Co bonded to 7 C; its sort is unchecked against measurements", "r²SCAN": -2.29, "RPBE": -2.38, "PBEsol": -2.22}, {"member": "bare Ir(111)", "note": "2p3/2 of Co in CoCp(CO)2, bonded to 7 C, and to 2 Ir of the surface; counted from free CoCp(CO)2's Co bonded to 7 C; its own record has a doubt; its sort is unchecked against measurements", "r²SCAN": -2.06, "RPBE": -2.11, "PBEsol": -1.89}], "agreement": {"margin": 0.1, "all methods": {"on_each_member's_sign": {"agree": 8, "disagree": 0}, "on_each_pair's_order": {"agree": 22, "disagree": 0, "too_close_to_tell": 6}}, "RPBE against r²SCAN": {"on_each_member's_sign": {"agree": 8, "disagree": 0}, "on_each_pair's_order": {"agree": 22, "disagree": 0, "too_close_to_tell": 6}, "mean_difference": -0.0338, "mean_absolute_difference_as_percent_of_the_mean_size": 2.0, "mean_absolute_difference_in_changes_between_members_as_percent_of_their_mean_size": 16.5}, "PBEsol against r²SCAN": {"on_each_member's_sign": {"agree": 8, "disagree": 0}, "on_each_pair's_order": {"agree": 23, "disagree": 0, "too_close_to_tell": 5}, "mean_difference": 0.172, "mean_absolute_difference_as_percent_of_the_mean_size": 6.9, "mean_absolute_difference_in_changes_between_members_as_percent_of_their_mean_size": 24.5}}}, {"quantity": "C 1s binding energy from the Fermi level, in eV", "methods_and_checks": ["Plane-wave PAW DFT in VASP 6.6.1, as the difference of total energies with and without a core hole, corrected on a surface for the hole's periodic images. Each functional takes the same structure, which r²SCAN+rVV10 in our DFT code relaxed, mostly from a learned potential's proposal. Each element's binding energies are tied to one measured line, so the functionals' agreement on their size shows little, and it's their changes between members that test them. The runs have a frozen core, and on our test molecules r²SCAN's 2p shifts of Al, Si, P and S were on average 6 to 7% larger than all-electron PySCF's, by up to 0.6 eV, and some metals' were off by as large a share or more. A small shift whose initial- and final-state parts nearly cancel can be off by a larger one. A member with unlike atoms of an element gives the sort that its note names. Unless the quantity names an element, that atom can be of another element from one member to the next, as the one that binds comes first. Outside metals each face has its own zero, its vacuum level, so a change of binding energy between faces includes that of their potentials, and spectra wouldn't show it as it stands. Members can differ in their site and coverage, and their own records have the known errors."], "members": [{"member": "bare Al(111)", "note": "1s of C in CoCp(CO)2, bonded to H and 2 C, and to Al of the surface; its own record has a doubt; its sort is unchecked against measurements", "r²SCAN": 283.66, "RPBE": 283.69, "PBEsol": 283.82}, {"member": "bare Co(0001)", "note": "1s of C in CoCp(CO)2, bonded to O and Co, and to 3 Co of the surface; its sort is unchecked against measurements", "r²SCAN": 285.38, "RPBE": 285.38, "PBEsol": 285.59}, {"member": "bare Cu(111)", "note": "1s of C in CoCp(CO)2, bonded to O and Co, and to Cu of the surface; its sort is unchecked against measurements", "r²SCAN": 285.92, "RPBE": 285.83, "PBEsol": 286.06}, {"member": "bare Mo(110)", "note": "1s of C in CoCp(CO)2, bonded to O and Co, and to 3 Mo of the surface; its sort is unchecked against measurements", "r²SCAN": 284.61, "RPBE": 284.69, "PBEsol": 284.91}, {"member": "bare Ru(0001)", "note": "1s of C in CoCp(CO)2, bonded to O and Co, and to 3 Ru of the surface; its sort is unchecked against measurements", "r²SCAN": 285.26, "RPBE": 285.28, "PBEsol": 285.48}, {"member": "bare Rh(111)", "note": "1s of C in CoCp(CO)2, bonded to O and Co, and to Rh of the surface; its sort is unchecked against measurements", "r²SCAN": 285.61, "RPBE": 285.53, "PBEsol": 285.73}, {"member": "bare W(110)", "note": "1s of C in CoCp(CO)2, bonded to O and Co, and to 3 W of the surface; its sort is unchecked against measurements", "r²SCAN": 284.55, "RPBE": 284.65, "PBEsol": 284.87}, {"member": "bare Ir(111)", "note": "1s of C in CoCp(CO)2, bonded to O and Co, and to 3 Ir of the surface; its own record has a doubt; its sort is unchecked against measurements", "r²SCAN": 285.07, "RPBE": 285.11, "PBEsol": 285.32}]}, {"quantity": "shift from free CoCp(CO)2's C bonded to H, 2 C and Co, in eV", "methods_and_checks": ["Plane-wave PAW DFT in VASP 6.6.1, as the difference of total energies with and without a core hole, corrected on a surface for the hole's periodic images. Each functional takes the same structure, which r²SCAN+rVV10 in our DFT code relaxed, mostly from a learned potential's proposal. Each element's binding energies are tied to one measured line, so the functionals' agreement on their size shows little, and it's their changes between members that test them. The runs have a frozen core, and on our test molecules r²SCAN's 2p shifts of Al, Si, P and S were on average 6 to 7% larger than all-electron PySCF's, by up to 0.6 eV, and some metals' were off by as large a share or more. A small shift whose initial- and final-state parts nearly cancel can be off by a larger one. A member with unlike atoms of an element gives the sort that its note names. Unless the quantity names an element, that atom can be of another element from one member to the next, as the one that binds comes first. Outside metals each face has its own zero, its vacuum level, so a change of binding energy between faces includes that of their potentials, and spectra wouldn't show it as it stands. Members can differ in their site and coverage, and their own records have the known errors."], "members": [{"member": "bare Al(111)", "note": "1s of C in CoCp(CO)2, bonded to H and 2 C, and to Al of the surface; counted from free CoCp(CO)2's C bonded to H, 2 C and Co; its own record has a doubt; its sort is unchecked against measurements", "r²SCAN": -3.18, "RPBE": -3.14, "PBEsol": -3.1}, {"member": "bare Co(0001)", "note": "1s of C in CoCp(CO)2, bonded to H, 2 C and Co; counted from free CoCp(CO)2's C bonded to H, 2 C and Co; its sort is unchecked against measurements", "r²SCAN": -1.48, "RPBE": -1.58, "PBEsol": -1.4}, {"member": "bare Cu(111)", "note": "1s of C in CoCp(CO)2, bonded to H, 2 C and Co; counted from free CoCp(CO)2's C bonded to H, 2 C and Co; its sort is unchecked against measurements", "r²SCAN": -1.61, "RPBE": -1.78, "PBEsol": -1.6}, {"member": "bare Mo(110)", "note": "1s of C in CoCp(CO)2, bonded to H, 2 C and Co; counted from free CoCp(CO)2's C bonded to H, 2 C and Co; its sort is unchecked against measurements", "r²SCAN": -1.69, "RPBE": -1.8, "PBEsol": -1.66}, {"member": "bare Ru(0001)", "note": "1s of C in CoCp(CO)2, bonded to H, 2 C and Co; counted from free CoCp(CO)2's C bonded to H, 2 C and Co; its sort is unchecked against measurements", "r²SCAN": -1.42, "RPBE": -1.51, "PBEsol": -1.35}, {"member": "bare Rh(111)", "note": "1s of C in CoCp(CO)2, bonded to H, 2 C and Co; counted from free CoCp(CO)2's C bonded to H, 2 C and Co; its sort is unchecked against measurements", "r²SCAN": -1.61, "RPBE": -1.7, "PBEsol": -1.53}, {"member": "bare W(110)", "note": "1s of C in CoCp(CO)2, bonded to H, 2 C and Co; counted from free CoCp(CO)2's C bonded to H, 2 C and Co; its sort is unchecked against measurements", "r²SCAN": -1.45, "RPBE": -1.59, "PBEsol": -1.5}, {"member": "bare Ir(111)", "note": "1s of C in CoCp(CO)2, bonded to H, 2 C and Co; counted from free CoCp(CO)2's C bonded to H, 2 C and Co; its own record has a doubt; its sort is unchecked against measurements", "r²SCAN": -0.99, "RPBE": -1.09, "PBEsol": -0.94}], "agreement": {"margin": 0.1, "all methods": {"on_each_member's_sign": {"agree": 8, "disagree": 0}, "on_each_pair's_order": {"agree": 20, "disagree": 0, "too_close_to_tell": 8}}, "RPBE against r²SCAN": {"on_each_member's_sign": {"agree": 8, "disagree": 0}, "on_each_pair's_order": {"agree": 22, "disagree": 0, "too_close_to_tell": 6}, "mean_difference": -0.095, "mean_absolute_difference_as_percent_of_the_mean_size": 6.3, "mean_absolute_difference_in_changes_between_members_as_percent_of_their_mean_size": 10.3}, "PBEsol against r²SCAN": {"on_each_member's_sign": {"agree": 8, "disagree": 0}, "on_each_pair's_order": {"agree": 20, "disagree": 0, "too_close_to_tell": 8}, "mean_difference": 0.0438, "mean_absolute_difference_as_percent_of_the_mean_size": 3.4, "mean_absolute_difference_in_changes_between_members_as_percent_of_their_mean_size": 8.3}}}, {"quantity": "O 1s binding energy from the Fermi level, in eV", "methods_and_checks": ["Plane-wave PAW DFT in VASP 6.6.1, as the difference of total energies with and without a core hole, corrected on a surface for the hole's periodic images. Each functional takes the same structure, which r²SCAN+rVV10 in our DFT code relaxed, mostly from a learned potential's proposal. Each element's binding energies are tied to one measured line, so the functionals' agreement on their size shows little, and it's their changes between members that test them. The runs have a frozen core, and on our test molecules r²SCAN's 2p shifts of Al, Si, P and S were on average 6 to 7% larger than all-electron PySCF's, by up to 0.6 eV, and some metals' were off by as large a share or more. A small shift whose initial- and final-state parts nearly cancel can be off by a larger one. A member with unlike atoms of an element gives the sort that its note names. Unless the quantity names an element, that atom can be of another element from one member to the next, as the one that binds comes first. Outside metals each face has its own zero, its vacuum level, so a change of binding energy between faces includes that of their potentials, and spectra wouldn't show it as it stands. Members can differ in their site and coverage, and their own records have the known errors."], "members": [{"member": "bare Al(111)", "note": "1s of O in CoCp(CO)2, bonded to C; its own record has a doubt; its sort is unchecked against measurements", "r²SCAN": 532.51, "RPBE": 532.43, "PBEsol": 532.54}, {"member": "bare Co(0001)", "note": "1s of O in CoCp(CO)2, bonded to C, and to Co of the surface; its sort is unchecked against measurements", "r²SCAN": 530.77, "RPBE": 530.79, "PBEsol": 530.92}, {"member": "bare Cu(111)", "note": "1s of O in CoCp(CO)2, bonded to C; its sort is unchecked against measurements", "r²SCAN": 531.69, "RPBE": 531.66, "PBEsol": 531.75}, {"member": "bare Mo(110)", "note": "1s of O in CoCp(CO)2, bonded to C, and to 2 Mo of the surface; its sort is unchecked against measurements", "r²SCAN": 531.23, "RPBE": 531.28, "PBEsol": 531.45}, {"member": "bare Ru(0001)", "note": "1s of O in CoCp(CO)2, bonded to C, and to Ru of the surface; its sort is unchecked against measurements", "r²SCAN": 530.73, "RPBE": 530.75, "PBEsol": 530.89}, {"member": "bare Rh(111)", "note": "1s of O in CoCp(CO)2, bonded to C; its sort is unchecked against measurements", "r²SCAN": 531.14, "RPBE": 531.1, "PBEsol": 531.18}, {"member": "bare W(110)", "note": "1s of O in CoCp(CO)2, bonded to C, and to 2 W of the surface; its sort is unchecked against measurements", "r²SCAN": 531.27, "RPBE": 531.33, "PBEsol": 531.51}, {"member": "bare Ir(111)", "note": "1s of O in CoCp(CO)2, bonded to C, and to Ir of the surface; its own record has a doubt; its sort is unchecked against measurements", "r²SCAN": 530.4, "RPBE": 530.45, "PBEsol": 530.61}], "agreement": {"margin": 0.1, "all methods": {"on_each_member's_sign": {"agree": 8, "disagree": 0}, "on_each_pair's_order": {"agree": 25, "disagree": 0, "too_close_to_tell": 3}}, "RPBE against r²SCAN": {"on_each_member's_sign": {"agree": 8, "disagree": 0}, "on_each_pair's_order": {"agree": 25, "disagree": 0, "too_close_to_tell": 3}, "mean_difference": 0.00625, "mean_absolute_difference_as_percent_of_the_mean_size": 0.0, "mean_absolute_difference_in_changes_between_members_as_percent_of_their_mean_size": 7.9}, "PBEsol against r²SCAN": {"on_each_member's_sign": {"agree": 8, "disagree": 0}, "on_each_pair's_order": {"agree": 25, "disagree": 0, "too_close_to_tell": 3}, "mean_difference": 0.139, "mean_absolute_difference_as_percent_of_the_mean_size": 0.0, "mean_absolute_difference_in_changes_between_members_as_percent_of_their_mean_size": 13.4}}}, {"quantity": "shift from free CoCp(CO)2's O bonded to C, in eV", "methods_and_checks": ["Plane-wave PAW DFT in VASP 6.6.1, as the difference of total energies with and without a core hole, corrected on a surface for the hole's periodic images. Each functional takes the same structure, which r²SCAN+rVV10 in our DFT code relaxed, mostly from a learned potential's proposal. Each element's binding energies are tied to one measured line, so the functionals' agreement on their size shows little, and it's their changes between members that test them. The runs have a frozen core, and on our test molecules r²SCAN's 2p shifts of Al, Si, P and S were on average 6 to 7% larger than all-electron PySCF's, by up to 0.6 eV, and some metals' were off by as large a share or more. A small shift whose initial- and final-state parts nearly cancel can be off by a larger one. A member with unlike atoms of an element gives the sort that its note names. Unless the quantity names an element, that atom can be of another element from one member to the next, as the one that binds comes first. Outside metals each face has its own zero, its vacuum level, so a change of binding energy between faces includes that of their potentials, and spectra wouldn't show it as it stands. Members can differ in their site and coverage, and their own records have the known errors."], "members": [{"member": "bare Al(111)", "note": "1s of O in CoCp(CO)2, bonded to C; counted from free CoCp(CO)2's O bonded to C; its own record has a doubt; its sort is unchecked against measurements", "r²SCAN": -2.45, "RPBE": -2.47, "PBEsol": -2.44}, {"member": "bare Co(0001)", "note": "1s of O in CoCp(CO)2, bonded to C, and to Co of the surface; counted from free CoCp(CO)2's O bonded to C; its sort is unchecked against measurements", "r²SCAN": -3.24, "RPBE": -3.29, "PBEsol": -3.06}, {"member": "bare Cu(111)", "note": "1s of O in CoCp(CO)2, bonded to C; counted from free CoCp(CO)2's O bonded to C; its sort is unchecked against measurements", "r²SCAN": -2.48, "RPBE": -2.6, "PBEsol": -2.41}, {"member": "bare Mo(110)", "note": "1s of O in CoCp(CO)2, bonded to C, and to 2 Mo of the surface; counted from free CoCp(CO)2's O bonded to C; its sort is unchecked against measurements", "r²SCAN": -3.16, "RPBE": -3.14, "PBEsol": -2.89}, {"member": "bare Ru(0001)", "note": "1s of O in CoCp(CO)2, bonded to C, and to Ru of the surface; counted from free CoCp(CO)2's O bonded to C; its sort is unchecked against measurements", "r²SCAN": -3.24, "RPBE": -3.25, "PBEsol": -3.02}, {"member": "bare Rh(111)", "note": "1s of O in CoCp(CO)2, bonded to C; counted from free CoCp(CO)2's O bonded to C; its sort is unchecked against measurements", "r²SCAN": -2.75, "RPBE": -2.79, "PBEsol": -2.61}, {"member": "bare W(110)", "note": "1s of O in CoCp(CO)2, bonded to C, and to 2 W of the surface; counted from free CoCp(CO)2's O bonded to C; its sort is unchecked against measurements", "r²SCAN": -2.84, "RPBE": -2.85, "PBEsol": -2.66}, {"member": "bare Ir(111)", "note": "1s of O in CoCp(CO)2, bonded to C, and to Ir of the surface; counted from free CoCp(CO)2's O bonded to C; its own record has a doubt; its sort is unchecked against measurements", "r²SCAN": -3.07, "RPBE": -3.07, "PBEsol": -2.84}], "agreement": {"margin": 0.1, "all methods": {"on_each_member's_sign": {"agree": 8, "disagree": 0}, "on_each_pair's_order": {"agree": 22, "disagree": 0, "too_close_to_tell": 6}}, "RPBE against r²SCAN": {"on_each_member's_sign": {"agree": 8, "disagree": 0}, "on_each_pair's_order": {"agree": 22, "disagree": 0, "too_close_to_tell": 6}, "mean_difference": -0.0287, "mean_absolute_difference_as_percent_of_the_mean_size": 1.2, "mean_absolute_difference_in_changes_between_members_as_percent_of_their_mean_size": 12.3}, "PBEsol against r²SCAN": {"on_each_member's_sign": {"agree": 8, "disagree": 0}, "on_each_pair's_order": {"agree": 22, "disagree": 0, "too_close_to_tell": 6}, "mean_difference": 0.163, "mean_absolute_difference_as_percent_of_the_mean_size": 5.6, "mean_absolute_difference_in_changes_between_members_as_percent_of_their_mean_size": 26.5}}}, {"quantity": "shift from free CoCp(CO)2's C bonded to O and Co, in eV", "methods_and_checks": ["Plane-wave PAW DFT in VASP 6.6.1, as the difference of total energies with and without a core hole, corrected on a surface for the hole's periodic images. Each functional takes the same structure, which r²SCAN+rVV10 in our DFT code relaxed, mostly from a learned potential's proposal. Each element's binding energies are tied to one measured line, so the functionals' agreement on their size shows little, and it's their changes between members that test them. The runs have a frozen core, and on our test molecules r²SCAN's 2p shifts of Al, Si, P and S were on average 6 to 7% larger than all-electron PySCF's, by up to 0.6 eV, and some metals' were off by as large a share or more. A small shift whose initial- and final-state parts nearly cancel can be off by a larger one. A member with unlike atoms of an element gives the sort that its note names. Unless the quantity names an element, that atom can be of another element from one member to the next, as the one that binds comes first. Outside metals each face has its own zero, its vacuum level, so a change of binding energy between faces includes that of their potentials, and spectra wouldn't show it as it stands. Members can differ in their site and coverage, and their own records have the known errors."], "members": [{"member": "bare Al(111)", "note": "1s of C in CoCp(CO)2, bonded to O and Co; counted from free CoCp(CO)2's C bonded to O and Co; its own record has a doubt; its sort is unchecked against measurements", "r²SCAN": -2.6, "RPBE": -2.61, "PBEsol": -2.58}, {"member": "bare Co(0001)", "note": "1s of C in CoCp(CO)2, bonded to O and Co, and to 3 Co of the surface; counted from free CoCp(CO)2's C bonded to O and Co; its sort is unchecked against measurements", "r²SCAN": -2.43, "RPBE": -2.38, "PBEsol": -2.18}, {"member": "bare Cu(111)", "note": "1s of C in CoCp(CO)2, bonded to O and Co, and to Cu of the surface; counted from free CoCp(CO)2's C bonded to O and Co; its sort is unchecked against measurements", "r²SCAN": -2.05, "RPBE": -2.11, "PBEsol": -1.88}, {"member": "bare Mo(110)", "note": "1s of C in CoCp(CO)2, bonded to O and Co, and to 3 Mo of the surface; counted from free CoCp(CO)2's C bonded to O and Co; its sort is unchecked against measurements", "r²SCAN": -3.59, "RPBE": -3.4, "PBEsol": -3.21}, {"member": "bare Ru(0001)", "note": "1s of C in CoCp(CO)2, bonded to O and Co, and to 3 Ru of the surface; counted from free CoCp(CO)2's C bonded to O and Co; its sort is unchecked against measurements", "r²SCAN": -2.52, "RPBE": -2.4, "PBEsol": -2.21}, {"member": "bare Rh(111)", "note": "1s of C in CoCp(CO)2, bonded to O and Co, and to Rh of the surface; counted from free CoCp(CO)2's C bonded to O and Co; its sort is unchecked against measurements", "r²SCAN": -2.08, "RPBE": -2.05, "PBEsol": -1.85}, {"member": "bare W(110)", "note": "1s of C in CoCp(CO)2, bonded to O and Co, and to 3 W of the surface; counted from free CoCp(CO)2's C bonded to O and Co; its sort is unchecked against measurements", "r²SCAN": -3.36, "RPBE": -3.21, "PBEsol": -3.08}, {"member": "bare Ir(111)", "note": "1s of C in CoCp(CO)2, bonded to O and Co, and to 3 Ir of the surface; counted from free CoCp(CO)2's C bonded to O and Co; its own record has a doubt; its sort is unchecked against measurements", "r²SCAN": -2.2, "RPBE": -2.09, "PBEsol": -1.91}], "agreement": {"margin": 0.1, "all methods": {"on_each_member's_sign": {"agree": 8, "disagree": 0}, "on_each_pair's_order": {"agree": 23, "disagree": 0, "too_close_to_tell": 5}}, "RPBE against r²SCAN": {"on_each_member's_sign": {"agree": 8, "disagree": 0}, "on_each_pair's_order": {"agree": 23, "disagree": 0, "too_close_to_tell": 5}, "mean_difference": 0.0725, "mean_absolute_difference_as_percent_of_the_mean_size": 3.5, "mean_absolute_difference_in_changes_between_members_as_percent_of_their_mean_size": 15.6}, "PBEsol against r²SCAN": {"on_each_member's_sign": {"agree": 8, "disagree": 0}, "on_each_pair's_order": {"agree": 23, "disagree": 0, "too_close_to_tell": 5}, "mean_difference": 0.241, "mean_absolute_difference_as_percent_of_the_mean_size": 9.3, "mean_absolute_difference_in_changes_between_members_as_percent_of_their_mean_size": 18.6}}}, {"quantity": "shift from the substrate's own line, of a surface atom that the species has changed, in eV", "methods_and_checks": ["Plane-wave PAW DFT in VASP 6.6.1, as the difference of total energies with and without a core hole, corrected on a surface for the hole's periodic images. Each functional takes the same structure, which r²SCAN+rVV10 in our DFT code relaxed, mostly from a learned potential's proposal. Each element's binding energies are tied to one measured line, so the functionals' agreement on their size shows little, and it's their changes between members that test them. The runs have a frozen core, and on our test molecules r²SCAN's 2p shifts of Al, Si, P and S were on average 6 to 7% larger than all-electron PySCF's, by up to 0.6 eV, and some metals' were off by as large a share or more. A small shift whose initial- and final-state parts nearly cancel can be off by a larger one. A member with unlike atoms of an element gives the sort that its note names. Unless the quantity names an element, that atom can be of another element from one member to the next, as the one that binds comes first. Outside metals each face has its own zero, its vacuum level, so a change of binding energy between faces includes that of their potentials, and spectra wouldn't show it as it stands. Members can differ in their site and coverage, and their own records have the known errors."], "members": [{"member": "bare Al(111)", "note": "2p3/2 of surface Al bonded to 7 Al, and to C of the species; its own record has a doubt; its sort is unchecked against measurements", "r²SCAN": 0.02, "RPBE": 0.07, "PBEsol": 0.07}, {"member": "bare Co(0001)", "note": "2p3/2 of surface Co bonded to 9 Co, and to 2 C of the species; its own record has a doubt; its sort is unchecked against measurements", "r²SCAN": -0.11, "RPBE": -0.13, "PBEsol": -0.15}, {"member": "bare Cu(111)", "note": "2p3/2 of surface Cu bonded to 9 Cu, and to C of the species; its sort is unchecked against measurements", "r²SCAN": 0.34, "RPBE": 0.32, "PBEsol": 0.32}, {"member": "bare Mo(110)", "note": "3d5/2 of surface Mo bonded to 10 Mo, and to 2 C and Co of the species; its sort is unchecked against measurements", "r²SCAN": -0.41, "RPBE": -0.4, "PBEsol": -0.42}, {"member": "bare Ru(0001)", "note": "3d5/2 of surface Ru bonded to 9 Ru, and to C and Co of the species; its sort is unchecked against measurements", "r²SCAN": -0.28, "RPBE": -0.27, "PBEsol": -0.26}, {"member": "bare Rh(111)", "note": "3d5/2 of surface Rh bonded to 9 Rh, and to C of the species; its sort is unchecked against measurements", "r²SCAN": 0.12, "RPBE": 0.08, "PBEsol": 0.06}, {"member": "bare W(110)", "note": "4f7/2 of surface W bonded to 10 W, and to 2 C and Co of the species; its sort is unchecked against measurements", "r²SCAN": -0.46, "RPBE": -0.45, "PBEsol": -0.45}, {"member": "bare Ir(111)", "note": "4f7/2 of surface Ir bonded to 9 Ir, and to C of the species; the mean of 1 at -0.43 and 1 at 0.06 in r²SCAN; its own record has a doubt; its sort is unchecked against measurements", "r²SCAN": -0.18, "RPBE": -0.19, "PBEsol": -0.19}], "agreement": {"margin": 0.1, "all methods": {"on_each_member's_sign": {"agree": 6, "disagree": 0, "too_close_to_tell": 2}, "on_each_pair's_order": {"agree": 24, "disagree": 0, "too_close_to_tell": 4}}, "RPBE against r²SCAN": {"on_each_member's_sign": {"agree": 6, "disagree": 0, "too_close_to_tell": 2}, "on_each_pair's_order": {"agree": 24, "disagree": 0, "too_close_to_tell": 4}, "mean_difference": -0.00125, "mean_absolute_difference_as_percent_of_the_mean_size": 8.9, "mean_absolute_difference_in_changes_between_members_as_percent_of_their_mean_size": 9.7}, "PBEsol against r²SCAN": {"on_each_member's_sign": {"agree": 6, "disagree": 0, "too_close_to_tell": 2}, "on_each_pair's_order": {"agree": 24, "disagree": 0, "too_close_to_tell": 4}, "mean_difference": -0.0075, "mean_absolute_difference_as_percent_of_the_mean_size": 11.5, "mean_absolute_difference_in_changes_between_members_as_percent_of_their_mean_size": 12.6}}}]}